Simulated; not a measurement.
{"formula": "Fe3NiP2", "space_group": "Pmc2_1", "property": "band gap", "method": {"name": "HSE06, without phonons or spin–orbit coupling", "program": "dft", "known_error": "In our tests HSE06 closed several narrow gaps, of up to 0.3 eV, and an optical one of 0.75 eV. A zero can also be false where the real crystal has a lower symmetry."}, "notes": ["The run keeps the crystal's symmetry, so it could miss a gap that needs orbitals or charges to order.", "The remaining notes are on the crystal's structure and ground state.", "r²SCAN puts the magnetic metals Cr, Fe and Co too low in energy beside many of their compounds, so one that has been made can seem unstable, most of all where that element is among its competing phases.", "r²SCAN can give a metal moments that are too large, or that the real one lacks, and can choose the wrong order."], "caution": "Some of these results are doubtful; see the notes after them.", "values": {"band_gap_eV": 0.0}, "structure": {"cell": {"a": 3.522, "b": 6.442, "c": 5.785}, "sites": [["Fe", "2a", 0, 0.0872, 0], ["Fe", "2a", 0, 0.3168, 0.3803], ["Fe", "2b", 0.5, 0.1831, 0.6733], ["Ni", "2b", 0.5, 0.4162, 0.0552], ["P", "2a", 0, 0.3698, 0.7583], ["P", "2b", 0.5, 0.1309, 0.2954]], "relaxed_in": "r²SCAN", "starting_structure": "a calculated one from the Materials Project"}, "ground_state": {"method": "r²SCAN", "program": "dft", "energy_above_hull_meV_per_atom": 57, "band_gap_eV": 0.0, "magnetic_order": "ferromagnetic", "kind_of_order_is_decided_in_this_method": false}, "notes_on_the_results": {"notes": ["Neither spin has a gap at the Fermi level in HSE06.", "The moments change markedly in HSE06: one on Fe is 1.31 μB and has turned over, against 0.67 μB in r²SCAN.", "The remaining notes are on the crystal's structure and ground state.", "The magnetic order is undecided, since the lowest states are too close to rank with confidence."]}, "run_times": {"this_property": ["HSE06 single point with band energies (12 atoms, 128 k-points, bands at 9 k-points, spin-polarised): 20 min on 16 vCPUs (AMD EPYC).", "HSE06 single point (12 atoms, 128 k-points, spin-polarised): 20 min on 16 vCPUs (AMD EPYC).", "Together these used 11 vCPU-hours."]}}